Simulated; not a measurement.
{"formula": "C10H8Dy2N4O14S", "space_group": "C2/c", "property": "point defect", "of": {"defect": "C vacancy", "site": ["C", "8f", 0.0823, 0.4764, 0.0876]}, "method": {"name": "HSE06 supercell at one k-point, with the atoms held where r²SCAN+rVV10 left them after a search in PBEsol, and corrected for its size", "program": "VASP 6.6.1, with our DFT code for the band gap and the permittivities, and pydefect 0.10.1 for the correction"}, "notes": ["Only the nearest neighbours are listed, so longer bonds may be left out.", "The remaining notes are on the crystal's structure and ground state.", "Dy is calculated as trivalent, with its 4f electrons held in the core, so their moment and levels are left out. Its PAW file is pslibrary's, regenerated with an added f projector that was set by agreement with VASP.", "The gap in r²SCAN+rVV10 is usually too narrow, but the 4f levels that are left out, above all Pr's and Tb's, can really lie inside a wide gap, and make the real one narrower still."], "caution": "Some of these results are doubtful; see the notes after them.", "values": {"host_band_gap_eV": 4.52, "stable_charges": [1, 0, -1], "transition_levels": [{"charges": "+1/0", "above_valence_band_eV": 0.3, "below_conduction_band_eV": 4.22}, {"charges": "0/-1", "above_valence_band_eV": 3.48, "below_conduction_band_eV": 1.03}]}, "structure": {"cell": {"a": 20.935, "b": 6.584, "c": 12.869, "beta": 108.91}, "sites": [["Dy", "8f", 0.1474, 0.0662, 0.2858], ["C", "8f", 0.0823, 0.4764, 0.0876], ["C", "8f", 0.1261, 0.3894, 0.9596], ["C", "8f", 0.1322, 0.2323, 0.0337], ["C", "8f", 0.1543, 0.4241, 0.8696], ["C", "8f", 0.1646, 0.0318, 0.0446], ["O", "8f", 0.0413, 0.1101, 0.6999], ["O", "8f", 0.0493, 0.1426, 0.333], ["O", "8f", 0.1599, 0.3958, 0.3424], ["O", "8f", 0.173, 0.2744, 0.8255], ["O", "8f", 0.169, 0.0627, 0.633], ["O", "8f", 0.186, 0.041, 0.4728], ["O", "8f", 0.2385, 0.4012, 0.6809], ["N", "8f", 0.0939, 0.4591, 0.4961], ["N", "8f", 0.1054, 0.2897, 0.1134], ["H", "8f", 0.058, 0.4297, 0.6327], ["H", "8f", 0.0795, 0.3244, 0.4563], ["H", "8f", 0.2203, 0.4089, 0.7416], ["H", "8f", 0.2154, 0.2785, 0.6426], ["S", "4e", 0, 0.013, 0.25]], "relaxed_in": "r²SCAN+rVV10", "starting_structure": "a measured one from the Crystallography Open Database"}, "ground_state": {"method": "r²SCAN+rVV10", "program": "our DFT code", "energy_above_hull_meV_per_atom": 103, "magnetic_order_without_4f_moments": "none"}, "notes_on_the_results": {"notes": ["Charges from +2 to −4 were calculated, in a supercell of 156 atoms whose images lie 11.0 Å apart. There, at one mean-value k-point, away from Γ, VASP relaxed 30 defect structures with PBEsol, and then, with r²SCAN+rVV10, the best at each charge that the defect held. A relaxation stops, often at its first step in the second functional, once it is predicted to gain under 4 meV more in the first or 8 meV in the second, and that gain is counted. One that runs out of steps may have up to 50 meV left. The size correction (after Kumagai and Oba) uses a static permittivity of 4.7 to 6.1 by axis. Of two sites it is on the one that is lowest at a charge of −2, by 0.54 eV in PBEsol. Its other charges were started only there, and on another site its levels may differ. Of the five sites that C has, only three were calculated.", "VASP then ran HSE06 on four of the defect's structures and on the perfect cell, with the atoms held. Those are the states that were stable in r²SCAN or might become so, and the hybrid hasn't tested any other charge. The valence-band top is the perfect cell's highest level, moved by r²SCAN's step from its k-point to the true top, and the gap of 4.5 eV is HSE06's by our DFT code. The 4f electrons of Dy are held in the core, so any band edge, level or trapping that they would bring is left out.", "As the Fermi level rises through the gap, the defect's charge goes from +1 to 0, then −1. (+1/0) lies 0.30 eV above the valence-band top and 4.22 eV below the conduction-band bottom. (0/−1) lies 3.48 eV above the valence-band top and 1.03 eV below the conduction-band bottom.", "Counting from the valence-band top, the study from r²SCAN+rVV10's energies, in the same gap, has (+1/0) at 0.49 eV; (0/−1) at 3.29 eV.", "At a charge of −1, with one unpaired electron and 65% of the atoms' spin on two N, one H atom nearby moves 1.3 Å, into the empty site, and then has 1 N at 1.03 Å. At a charge of 0, one H atom nearby moves 1.2 Å, into the empty site, and then has 1 N at 1.03 Å, while one other H atom moves 0.6 Å. At a charge of +1, with one unpaired electron and 67% of the atoms' spin on one N, one H atom nearby moves 1.3 Å, into the empty site, and then has 1 N at 1.02 Å.", "At a charge of +1, HSE06 leaves a force of 0.8 eV/Å, net of any in the perfect cell, on an atom, so that state might gain up to some tenths of an eV by relaxing.", "At a charge of 0 at least one starting structure didn't settle, or rearranged the whole cell, and is left out. It didn't settle on every site, so a lower one may have been missed. At the higher charges, the vacancy's holes can bond the anions around it in many ways. So further starting structures brought those anions together, or moved one towards the empty site. The most promising new structures, if any, were also relaxed in r²SCAN+rVV10, and count where it finds them clearly lower. A still lower one isn't ruled out. Not every starting structure settled in the search for a distortion that traps a hole at a charge of −2, so a lower state at a charge of −1 may have been missed.", "In the study in r²SCAN, the last hole at a charge of +1 is bound hardly more deeply, if at all, than one that traps itself in the perfect crystal, which gains 0.93 eV with its self-interaction avoided. So it may belong or pass to the host, and that charge may not be stable. HSE06 often makes so wide a gap too narrow, by a few tenths of an eV or, in the widest, by over 2 eV, so levels may lie further from one edge or both than is given, and one just inside the true gap may be missed."], "on_the_method": {"known_error": "This sort of defect wasn't checked systematically, but donors' levels deeper than 0.1 eV were 0.3 eV from measured ones on average, and anion vacancies' 0.5 eV."}}, "run_times": {"this_property": ["Our DFT code, r²SCAN single point, 2 runs (78 atoms): 14 s (16 k-points) and 15 s (60 k-points) on 16 vCPUs.", "Our DFT code, r²SCAN single point with band energies, 3 runs (78 atoms): from 14 s (16 k-points, bands at 5 k-points) to 19 s (30 k-points, bands at 4 k-points) on 16 vCPUs, summing to 52 s.", "Our DFT code, HSE06 single point with band energies (78 atoms, 9 k-points, bands at 1 k-point): 4.7 min on 32 vCPUs (Intel Xeon).", "Our DFT code, r²SCAN DFPT Γ-point phonons, permittivity and Born charges with their ground state (78 atoms, 16 k-points): 2.7 h on 16 vCPUs (AMD EPYC).", "pydefect, finite-size charge corrections, 34 runs: 2 to 4 s each on 4 vCPUs, summing to 90 s.", "Its runs, timed or not, include those on the perfect crystal, and the semilocal search for the defect's structures."]}}